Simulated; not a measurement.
{"formula": "Ca5Ge2As6", "space_group": "Pbam", "property": "relaxed structure and formation energy", "method": {"name": "r²SCAN", "program": "dft", "known_error": "On compounds other than oxides and halides in our tests, it missed measured formation enthalpies by 0.06 eV per atom and volumes by 1.6% on average. Its competing phases and elements may have used any of our builds. Put on one zero, their energies agreed within 0.13 meV per atom in nine of ten, but about one magnetic run in fifty ended in another state."}, "notes": ["A learned potential took the relaxation's first steps, and DFT finished it. No distortion of lower symmetry was looked for, except any that an order of spins or orbitals brings, so the crystal may be unstable against one.", "The hull is built from a list of measured and predicted phases of these elements, in the same method. Most of those were relaxed by a learned potential and then loosely by DFT, which in a few left the potential's cell as it was.", "A label such as Ca1 counts that element's sites, in the structure's order.", "The formation energy is relative to fcc Ca, diamond Ge and black As (not its usual form)."], "caution": "Some of these results are doubtful; see the notes after them.", "structure": {"cell": {"a": 11.289, "b": 13.909, "c": 4.041}, "sites": [["Ca", "2a", 0, 0, 0], ["Ca", "4g", 0.0707, 0.2492, 0], ["Ca", "4g", 0.1634, 0.5106, 0], ["Ge", "4h", 0.1785, 0.7198, 0.5], ["As", "4g", 0.1825, 0.8307, 0], ["As", "4h", 0.0108, 0.6101, 0.5], ["As", "4h", 0.1556, 0.1008, 0.5]], "relaxed_in": "r²SCAN", "before_relaxation": {"source": "a calculated one from the Alexandria database", "space_group": "Pbam", "cell": {"a": 11.361, "b": 13.95, "c": 4.086}, "sites": [["Ca", "2a", 0, 0, 0], ["Ca", "4g", 0.0716, 0.2511, 0], ["Ca", "4g", 0.1667, 0.5119, 0], ["Ge", "4h", 0.1766, 0.721, 0.5], ["As", "4g", 0.181, 0.8326, 0], ["As", "4h", 0.0092, 0.6049, 0.5], ["As", "4h", 0.1542, 0.1024, 0.5]]}}, "values": {"formation_energy_eV_per_atom": -1.003, "energy_above_hull_meV_per_atom": 39, "cohesive_energy_eV_per_atom": 3.73, "band_gap_eV": 0.0, "states_at_fermi_level_per_eV_per_atom": 0.03, "unenhanced_sommerfeld_coefficient_mJ_per_K2_per_mol_of_atoms": 0.08, "density_g_per_cm3": 4.16, "volume_Å3_per_atom": 24.4, "magnetic_order": "none", "dimensions_of_bonding": 3, "is_polar": false, "nearest_neighbours_Å": {"Ge–As": 2.43, "Ca–As": 2.96}, "neighbours": {"Ca1": "6 As (4 at 3.02 and 2 at 3.13 Å) [CaAs₆ octahedron, angles 84 to 96°]", "Ca2": "6 As at 2.96 to 3.07 Å [CaAs₆ octahedron, angles 83 to 95°]", "Ca3": "7 As at 2.99 to 3.28 Å", "Ge": "4 As (1 at 2.43, 1 at 2.50 and 2 at 2.54 Å) [GeAs₄ tetrahedron, angles 100 to 113°]", "As1": "2 Ge at 2.54 Å (105° apart) and 4 Ca at 3.01 to 3.13 Å", "As2 and As3": "1 Ge at 2.43 to 2.50 Å and 6 Ca at 2.96 to 3.28 Å"}, "shortest_distances_of_other_pairs_Å": {"Ca–Ge": 3.49, "Ca–Ca": 3.56}, "lowest_mixture_of_other_formulas": [{"formula": "Ca3Ge2As4", "space_group": "P2_1/c", "share_of_atoms": 0.692, "formation_energy_eV_per_atom": -0.933, "structure_is_from": "the Materials Project"}, {"formula": "CaAs", "space_group": "P-62m", "share_of_atoms": 0.308, "formation_energy_eV_per_atom": -1.288, "structure_is_from": "the Materials Project"}], "energy_above_that_mixture_meV_per_atom": 39}, "notes_on_the_results": {"notes": ["The states at the Fermi level are averaged over about 0.1 eV. Its bands overlap so little that this average may be what gives it most of them, so they and the Sommerfeld coefficient are only rough.", "Through its 6 As, Ca1 shares faces with 4 Ca, edges with 2 Ca, and corners with 10 Ca (Ca–As–Ca 125 to 153°) and 8 Ge. Through its 6 As, Ca2 shares faces with 2 Ca, edges with 4 Ca and 4 Ge, and corners with 12 Ca (Ca–As–Ca 125 to 161°). Through its 7 As, Ca3 shares faces with 5 Ca, edges with 4 Ca and 2 Ge, and corners with 9 Ca and 4 Ge. Through its 4 As, Ge shares edges with 6 Ca, and corners with 8 Ca and 2 Ge (Ge–As–Ge 105°).", "Another structure of this formula, one built by analogy with a form of Ca₅Sn₂As₆, in space group Pbam too but with its atoms arranged differently, lies 13 meV per atom below the crystal. That structure has a formation energy of −1.016 eV per atom and 24.3 Å³ per atom, and is listed with 26 atoms in its primitive cell. On its own mesh of k-points, that structure's gap is 0.2 eV in r²SCAN (a full calculation, which looks between those k-points, may find it up to 1 eV narrower, or closed).", "No moments survive from a start with parallel spins.", "It has no gap, as the valence and conduction bands overlap, by at least 0.13 eV.", "Its bands, in r²SCAN, touch or overlap only slightly, and that functional can close a real gap."]}, "run_times": {"relaxation_and_ground_state": ["The learned potential PET-MAD, first guess at the structure, which DFT may not use (26 atoms): 15 s on 4 vCPUs (AMD EPYC).", "r²SCAN single point (26 atoms, 20 k-points, spin-polarised): 41 s on 4 vCPUs (AMD EPYC).", "r²SCAN single point, 3 runs (26 atoms): from 14 s (60 k-points, light settings) to 23 s (144 k-points) on 16 vCPUs, summing to 59 s.", "r²SCAN relaxation (26 atoms, 72 k-points, 7 steps): 39 s on 16 vCPUs (AMD EPYC).", "r²SCAN single point with band energies, 2 runs (26 atoms, 84 k-points): 15 s (bands at 17 k-points) and 55 s (bands at 85 k-points) on 16 vCPUs (AMD EPYC).", "Together these used 49 vCPU-minutes."]}}